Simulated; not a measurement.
{"formula": "CaMgSi", "space_group": "P4/nmm", "property": "refractive index and optical absorption", "method": {"name": "r²SCAN by independent particles, moved to HSE06's gap, without excitons, local fields, phonons or spin–orbit coupling", "program": "dft", "known_error": "In our tests on 54 crystals with direct gaps over 1.2 eV, it missed the refractive index measured below the gap by 3% on average, while Abbe numbers were about a quarter too high, and absorption near the edge was often only half the measured."}, "caution": "Some of these results are doubtful; see the notes after them.", "values": {"refractive_index_at_long_wavelengths": 3.91, "electronic_permittivity": 15.3, "refractive_index_at_589_nm": 5.42, "refractive_index_at_589_nm_by_polarisation": {"across c": 5.31, "along c": 5.66}, "birefringence_at_long_wavelengths": 0.185, "birefringence_at_589_nm": 0.345, "abbe_number": null, "onset_of_direct_absorption_at_1_per_μm_eV": 0.57, "onset_above_band_gap_eV": 0.1, "onset_of_direct_absorption_at_10_per_μm_eV": 1.89, "direct_absorption_at_589_nm_per_μm": 32, "efficiency_of_an_ideal_solar_cell_0.5_μm_thick_by_direct_absorption_percent": 12.6}, "structure": {"origin_choice": 2, "cell": {"a": 4.381, "c": 7.282}, "sites": [["Ca", "2c", 0.25, 0.25, 0.3455], ["Mg", "2a", 0.75, 0.25, 0], ["Si", "2c", 0.25, 0.25, 0.7692]], "relaxed_in": "r²SCAN", "starting_structure": "a calculated one from the Alexandria database"}, "ground_state": {"method": "r²SCAN", "program": "dft", "energy_above_hull_meV_per_atom": 25, "magnetic_order": "none"}, "notes_on_the_results": {"notes": ["Every transition is moved up by 0.20 eV, which makes the least direct gap 0.47 eV, as in HSE06. That is also its band gap.", "The transition across r²SCAN's least direct gap, at Γ, is forbidden or nearly so: its Kane energy 2|p|²/m is under 0.01 eV. The first transition at that point whose mean Kane energy is 1 eV or more lies 1.30 eV higher.", "Some polarisation reaches 1 per μm at 0.54 eV, and at 1.40 eV all of them do, a spread of 0.85 eV. By axis, it is first reached at 0.54 eV across c and 1.40 eV along c.", "Up to 7 eV, the mean ε₂, smoothed by 0.1 eV, has peaks of 3.2 at 0.9 eV and 33 at 2.7 eV.", "Light of 589 nm lies above the direct gap, so the index there is the real part of a complex one, which we haven't tested and which can change fast with the wavelength. The mean index rises by 0.4488 from 656 to 486 nm, for an Abbe number of 9.8, which doesn't count, since the crystal absorbs at or near those wavelengths.", "Sunlight (AM1.5G) offers 66.8 mA/cm² above the band gap of 0.47 eV, of which a film 500 nm thick on a mirror, with no reflection at its front, absorbs 63.4. With only the radiative loss of a perfect absorber with that gap, a film's efficiency would be 12.6%.", "The onsets share the error of HSE06's gap. In our tests on 27 semiconductors to which it gave under 1 eV, HSE06 missed the measured gap by 0.2 eV on average.", "The remaining notes are on the crystal's structure and ground state.", "The crystal lies 25 meV per atom above another structure of this formula, a measured one (COD 4000954) in space group Pnma.", "In r²SCAN, a gap as narrow as this crystal's is often half the real one, or less."]}, "run_times": {"this_property": ["HSE06 single point with band energies, 6 runs (6 atoms, 108 k-points): from 7 s (bands at 6 k-points) to 23 s (bands at 4 k-points) on 16 vCPUs, summing to 96 s.", "r²SCAN single point with independent-particle optics (6 atoms, 216 k-points, 61 bands, k·p interpolation between the k-points): 57 s on 4 vCPUs (Intel Xeon).", "r²SCAN single point with independent-particle optics (6 atoms, 216 k-points, 1 k-point for the optics, 19 empty bands): 15 s on 4 vCPUs (Intel Xeon).", "Together these used 30 vCPU-minutes."]}}